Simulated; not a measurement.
{"compound": "Ga(C7H13N)(N3)H2", "formula": "C7H15GaN4", "g_per_mol": 224.9, "ligands_with_charges_guessed_from_their_bond_lengths": {"C7H13N": "C1CN2CCC1CC2, bound by 1 N", "N3": "[N-]=[N+]=[N-], bound by 1 N", "H": "[H-], bound by 1 H"}, "crystal": "The start is a measured structure (at 173 K, Bing Luo et al., 2000, doi:10.1021/ic9910110; COD 4320871). Some of its sites were disordered, and only one of each was kept. As it's used here, it's in P2_1/c and is made of molecules, with 8 C7H15GaN4 in a primitive cell.", "method": "Plane-wave PAW DFT in VASP 6.6.1, at 520 eV, without spin–orbit coupling. rev-vdW-DF2 relaxed the crystal, with its cell and in its starting symmetry unless a mode at Γ proved clearly unstable, and the free molecule. r²SCAN-D4, r²SCAN+rVV10 and, in all but the dearest crystals, PBE0-D4 are single points on those structures. The compound is taken to stay this crystal and to evaporate whole: melting, other crystal forms, the loss of a ligand and decomposition weren't calculated, so a value doesn't show that it can be sublimed. Each molecule is in a cube that keeps it over 9 Å from its images, with a dipole correction. The crystal's k-mesh is 3×2×1 for its energies, in a primitive cell of 7.0×12.5×22.4 Å, and repeats over at least 10.5 Å for its relaxation. PBE0's exact exchange is cut off at 7 Å in both phases. No larger or smaller molecule was tried in the vapour. Its vibrations weren't calculated, so it has no vapour pressure, and the crystal's stability is untested.", "known_errors": ["In a check against measurements, rev-vdW-DF2 met our marks for enthalpies and temperatures, but missed our mark for changes between like compounds. They're mostly halides, carbonyls, cyclopentadienyls and β-diketonates, with no amide or alkoxide. Some vibrations, single points and gases' shapes were redone after its first scores.", "On 69 measured crystals the enthalpy's mean error was 13% in rev-vdW-DF2, 13% in r²SCAN-D4, 19% in r²SCAN+rVV10 and 11% in PBE0-D4, with biases of +8%, +3%, +17% and +3%. Part of that is the measurements', as two of one compound differ by 13% on average, in the 39 that have several. In rev-vdW-DF2 the change between 92 like pairs was off by 14 kJ/mol (81% of its mean size), with the right sign in 40 of the 53 changes of 10 kJ/mol or more.", "On 29, the kelvins at which a measured pressure is reached were off by 8%, 12%, 8% and 12%, in that order of methods, and the pressures by a mean 1.0, 1.6, 1.0 and 1.7 powers of ten. For the 16 metal-organics, hypothetical packings included, log10 of the calculated pressure over the measured one averaged +1.2, +1.9, +0.1 and +2.4, and 9 M(acac)3's entropies of sublimation were 12 to 20% too high, which r²SCAN+rVV10's high enthalpies offset.", "Hypothetical packings were off by 24% in 25 enthalpies and 15% in 6 temperatures, in rev-vdW-DF2. The worst temperature, ZrBr4's, was off by -44%.", "A second DFT program, our DFT code, repeated 44 early crystals' static energies on the same structures. It differed by a mean 1.5% in r²SCAN+rVV10, but was always lower in rev-vdW-DF2: by 4 to 7% for compounds with carbon, and by up to 18% for halides.", "In small crystals, 680 eV (six tested) or finer grids (five) moved the static energies by 0.6% at most. Another 3 Å on the least vacuum and the mesh's least repeat (eleven) moved them by up to 0.3%, or 2% in SbI3. A larger cell for the vibrations moved six crystals' entropies by up to 1.6%, and their lowest optical modes by up to 7%, but in 39 whose first cell had forces of over 0.04 eV/Å it moved the entropy by up to 6%, and in 17 of those a low mode by 10 to 58%. ", "For a random 30 early molecules of over 35 atoms, a longer search of the gas's shapes, from another seed, gained at most 0.6 kJ/mol (0.3% of the static energy). "], "spin": {"net_unpaired_electrons": "0", "about": "No other spin of the crystal's own molecule was calculated."}, "sublimation": [{"change": "Ga(C7H13N)(N3)H2, crystal → Ga(C7H13N)(N3)H2, gas", "static_energy_kJ_per_mol": {"rev-vdW-DF2": 112.0, "r²SCAN-D4": 105.9, "r²SCAN+rVV10": 116.1, "PBE0-D4": 106.0, "range": "10.2 kJ/mol, 9% of their mean size"}, "enthalpy_at_298_K_kJ_per_mol_guessed_as_2RT_less": {"rev-vdW-DF2": 107.1, "r²SCAN-D4": 101.0, "r²SCAN+rVV10": 111.1, "PBE0-D4": 101.1, "range": "10.1 kJ/mol, 10% of their mean size"}}], "parts_of_the_first_static_energy_kJ_per_mol": {"parting_the_rigid_molecules_in_rev-vdW-DF2": 119.4, "their_relaxing_in_the_gas_in_rev-vdW-DF2": -7.4, "the_D4_term_of_r²SCAN-D4": 51.8, "the_D4_term_of_PBE0-D4": 87.4}, "in_rev-vdW-DF2": {"mean_bonds_Å": {"measured": {"Ga–N": 2.001}, "relaxed_crystal": {"Ga–N": 2.025}, "gas": {"Ga–N": 2.025}}, "crystal": {"density_g_per_cm3": 1.542, "short_contacts_between_molecules_Å": {"N···H": 2.52, "H···H": 2.15, "N···C": 3.28, "Ga···N": 3.03}, "space_group": "P2_1/c", "hall_symbol": "-P 2ybc", "cell_Å_and_degrees": [7.041, 22.428, 13.069, 90.0, 110.115, 90.0], "fractional_sites": "Ga 0.7900 0.9909 0.0899; Ga 0.1529 0.2623 0.5378; N 0.4089 0.8667 0.1061; N 0.4799 0.9137 0.1086; N 0.5402 0.9645 0.1124; N 0.0018 0.9576 0.2337; N 0.2017 0.1081 0.4155; N 0.2147 0.1431 0.4834; N 0.2308 0.1769 0.5579; N 0.3924 0.2942 0.6653; C 0.1726 0.8657 0.3314; C 0.3736 0.9580 0.3407; C 0.1246 0.9542 0.4371; C 0.2800 0.9176 0.4053; C 0.0204 0.8915 0.2249; C 0.2005 0.9865 0.2458; C 0.9484 0.9715 0.3324; C 0.5427 0.3854 0.7726; C 0.7681 0.3067 0.7427; C 0.5730 0.2869 0.8665; C 0.6890 0.3347 0.8276; C 0.3530 0.3579 0.6869; C 0.5849 0.2914 0.6402; C 0.4153 0.2582 0.7656; H 0.0944 0.8373 0.3733; H 0.2850 0.8380 0.3120; H 0.4744 0.9317 0.3096; H 0.4658 0.9933 0.3937; H 0.1974 0.9948 0.4808; H 0.0668 0.9287 0.4922; H 0.3986 0.9006 0.4787; H 0.0690 0.8831 0.1546; H 0.8685 0.8721 0.2067; H 0.2263 0.9824 0.1676; H 0.1829 0.0341 0.2607; H 0.8094 0.9464 0.3244; H 0.9139 0.0194 0.3306; H 0.8392 0.9518 0.0034; H 0.8057 0.0598 0.1070; H 0.4976 0.4101 0.8334; H 0.6165 0.4171 0.7336; H 0.8689 0.3380 0.7211; H 0.8571 0.2662 0.7766; H 0.4985 0.3075 0.9195; H 0.6760 0.2523 0.9146; H 0.8156 0.3521 0.8969; H 0.2230 0.3577 0.7156; H 0.3086 0.3824 0.6091; H 0.5691 0.3229 0.5731; H 0.5961 0.2463 0.6096; H 0.4599 0.2129 0.7510; H 0.2651 0.2552 0.7741; H 0.9678 0.2720 0.5755; H 0.1797 0.2847 0.4304"}, "gas": {"Ga(C7H13N)(N3)H2": {"search": "The learned potential OrbMol-v2 relaxed 32 shaken starts, with any groups turned, and no other isomer tried. DFT relaxed the shape that it has in the crystal's start, and the potential's lowest. They ended within 0.3 kJ/mol.", "ligand_atoms_at_bonding_distance": "Ga has 2 H and 2 N", "dipole_D": 7.75, "structure_Å": "Ga 0.133 0.845 -1.463; N -3.198 2.106 -0.131; N -2.053 2.103 -0.303; N -0.843 2.162 -0.430; N 0.469 -0.518 0.115; C 1.648 -2.625 0.769; C 1.369 -0.786 2.432; C -0.609 -2.121 1.704; C 0.890 -2.190 2.033; C 1.216 -1.705 -0.399; C 1.273 0.136 1.193; C -0.834 -0.973 0.691; H 1.426 -3.675 0.526; H 2.734 -2.553 0.940; H 2.406 -0.821 2.800; H 0.745 -0.398 3.255; H -1.197 -1.941 2.617; H -0.945 -3.084 1.285; H 1.070 -2.904 2.851; H 2.080 -1.333 -0.971; H 0.545 -2.221 -1.103; H 2.263 0.351 0.763; H 0.792 1.098 1.421; H -1.480 -1.278 -0.145; H -1.296 -0.094 1.163; H -0.801 0.015 -2.404; H 1.573 1.358 -1.756"}}}, "run_times": ["r²SCAN single point on a molecule, to choose its spin, in VASP (27 atoms): 44 s on 16 vCPUs (AMD EPYC).", "rev-vdW-DF2 relaxation of a crystal and its cell in VASP (216 atoms): 1,994 s on 32 vCPUs (AMD EPYC).", "single points on a crystal, up to r²SCAN+rVV10, in VASP (216 atoms): 1,489 s on 32 vCPUs (AMD EPYC).", "single points on a crystal, up to PBE0, in VASP (216 atoms): 14,179 s on 32 vCPUs (AMD EPYC).", "rev-vdW-DF2 single point on a molecule in its crystal's shape, in VASP, 2 runs (27 atoms): 52 to 69 s each on 16 vCPUs (AMD EPYC).", "a search of a molecule's shapes, with the learned potential OrbMol-v2 (27 atoms): 68 s on 8 vCPUs (AMD EPYC).", "rev-vdW-DF2 relaxation of a molecule in VASP, 2 runs (27 atoms): 324 to 645 s each on 16 vCPUs (AMD EPYC, Intel Xeon).", "single points on a molecule, up to r²SCAN+rVV10, in VASP (27 atoms): 204 s on 16 vCPUs (AMD EPYC).", "single points on a molecule, up to PBE0, in VASP (27 atoms): 159 s on 16 vCPUs (AMD EPYC)."]}